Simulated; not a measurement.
{"formula": "Er2ZnS4", "space_group": "Pnma", "property": "orbital make-up of the electronic states", "method": {"name": "r²SCAN, with Löwdin's projections of the states", "program": "our DFT code", "known_error": "In our tests on 61 crystals, our DFT code and VASP agreed within 0.05 eV on a centre and 1 point on a share nine times in ten, but another choice of orbitals often changes a share by 10 to 60% of itself, and typically moves a centre by 0.1 eV, or by 0.3 for an early metal's d and 0.7 for a metal's p."}, "notes": ["Our DFT code projects the states on free atoms' orbitals, made orthogonal by Löwdin's method, and our own script averages over energy, so counts and shares are approximate.", "A shell's centre is the mean energy of the middle 80% of its filled states, over all its element's atoms, and its marks are the means around their 10% and 90% points. Its count includes its share of the bonds, so a formally empty shell has one too.", "In our tests against measurement (in arXiv:1505.05245 and arXiv:2007.11150), r²SCAN put the d states of Zn and Cd 1.6 to 3.2 eV too high.", "Energies are from the valence-band top, and states are counted down to −17 eV. A shell may have gaps between its marks, so its centre is a mean and needn't be a level. Weight in a distant band can pull a mark far out, and the centre too.", "The shares of the highest filled and the lowest empty state are means over any states that are degenerate with them. Those within 0.3 eV can differ, since a flatter band nearby can outweigh that state.", "The rest of the states lies in shells that aren't named, such as most elements' outer s, or in no orbital, as between the atoms. Most metals' empty p shells aren't projected on, so their neighbours' counts and shares take in part of that weight.", "The d shell of Er is wide enough to take in part of the neighbours' states, so its weight in the filled states can be too high.", "The remaining notes are on the crystal's structure and ground state.", "Er is calculated as trivalent, with its 4f electrons held in the core, so their moment and levels are left out. Its PAW file is pslibrary's, regenerated with an added f projector that was set by agreement with VASP.", "The gap in r²SCAN is usually too narrow, but the 4f levels that are left out, above all Pr's and Tb's, can really lie inside a wide gap, and make the real one narrower still."], "caution": "The crystal's structure or ground state is in some doubt; see the notes after the results.", "values": {"filled_shells": {"Er 5d": {"electrons_per_atom": 1.7, "centre_eV": null, "lower_mark_eV": null, "upper_mark_eV": -1.1}, "Zn 3d": {"electrons_per_atom": 10.0, "centre_eV": -5.96, "lower_mark_eV": -6.1, "upper_mark_eV": -5.4}, "S 3p": {"electrons_per_atom": 4.9, "centre_eV": -1.89, "lower_mark_eV": -3.8, "upper_mark_eV": -0.6}}, "shares_within_0.3_eV_of_the_valence_band_top_percent": {"S 3p": 93, "Er 5d": 3, "Zn 3d": 2, "the rest": 2}, "shares_within_0.3_eV_of_the_conduction_band_bottom_percent": {"Er 5d": 74, "S 3p": 6, "the rest": 20}, "shares_of_the_highest_filled_state_percent": {"S 3p": 96, "Zn 3d": 2, "Er 5d": 1, "the rest": 1}, "shares_of_the_lowest_empty_state_percent": {"Er 5d": 77, "S 3p": 6, "the rest": 17}}, "structure": {"cell": {"a": 13.372, "b": 7.791, "c": 6.27}, "sites": [["Er", "4a", 0, 0, 0], ["Er", "4c", 0.2343, 0.25, 0.4956], ["Zn", "4c", 0.4083, 0.25, 0.9117], ["S", "4c", 0.0701, 0.25, 0.7434], ["S", "4c", 0.4098, 0.25, 0.2751], ["S", "8d", 0.1681, 0.5132, 0.2443]], "relaxed_in": "r²SCAN", "starting_structure": "a calculated one from the Materials Project"}, "ground_state": {"method": "r²SCAN", "program": "our DFT code", "energy_above_hull_meV_per_atom": 13, "magnetic_order_without_4f_moments": "none"}, "notes_on_the_results": {"notes": ["Part of Er 5d lies far down, among the s bands, which pull its lower mark down to −11.8 eV, and can pull its centre too, which comes out at −3.56 eV, so neither is given as a value.", "The remaining notes are on the crystal's structure and ground state.", "Learned potentials relaxed some other structures of this formula and put them higher, and DFT didn't calculate them, so one may still be lower."]}, "run_times": {"this_property": ["Our DFT code, r²SCAN single point with density of states (28 atoms, 48 k-points, 315-point k-mesh for the density of states): 68 s on 16 vCPUs (AMD EPYC)."]}}